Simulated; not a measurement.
{"formula": "C12H12CoN4O4", "space_group": "C2/c", "property": "magnetic ordering temperature, exchange couplings and magnons", "method": {"name": "r²SCAN+rVV10 fit to collinear orders' energies, with a classical Monte Carlo", "program": "The DFT code and UppASD 6.0.2", "known_error": "On insulators in our tests, it came within a quarter of the measured ordering temperature for 8 of 17, and was mostly too high."}, "notes": ["These values belong to the calculated collinear order, which may well not be the real one, and another order would have others.", "The couplings are from the energies of collinear orders, with the relaxed crystal held. 15 runs were made, in cells of up to 132 atoms. The k-meshes have 9 to 18 points.", "The model leaves out anisotropy, which can hold a collinear order against a small gain.", "The Curie–Weiss temperature is much rougher than an ordering temperature, and can have the wrong sign where couplings compete.", "A coupling's neighbours are the number of such pairs that an atom of its first site has, on average.", "With the same couplings, quantum spins S would have mean-field and Curie–Weiss temperatures (S + 1)/S times as large as these classical ones.", "The remaining notes are on the crystal's structure and ground state.", "Without a U, the gap in r²SCAN+rVV10 of a compound with moments on an open d shell can be several times too narrow.", "r²SCAN+rVV10 can choose the wrong magnetic order, or give one to a crystal that really has none."], "caution": "Some of these results are doubtful; see the notes after them.", "structure": {"cell": {"a": 14.034, "b": 10.635, "c": 8.416, "beta": 94.67}, "sites": [["Co", "4e", 0, 0.1676, 0.25], ["C", "8f", 0.0464, 0.0305, 0.5376], ["C", "8f", 0.0554, 0.3509, 0.0114], ["C", "8f", 0.1078, 0.4248, 0.9164], ["C", "8f", 0.1867, 0.3084, 0.1879], ["C", "8f", 0.205, 0.4421, 0.9622], ["C", "8f", 0.2444, 0.3848, 0.0981], ["O", "8f", 0.0765, 0.1251, 0.4656], ["O", "8f", 0.0846, 0.0174, 0.1617], ["N", "8f", 0.0924, 0.2927, 0.1452], ["N", "8f", 0.2249, 0.2508, 0.3208], ["H", "8f", 0.0204, 0.3357, 0.5181], ["H", "8f", 0.0742, 0.469, 0.8104], ["H", "8f", 0.1808, 0.1039, 0.8615], ["H", "8f", 0.1872, 0.1863, 0.3779], ["H", "8f", 0.2042, 0.2427, 0.6512], ["H", "8f", 0.2499, 0.4976, 0.8906]], "relaxed_in": "r²SCAN+rVV10", "starting_structure": "a measured one from the Crystallography Open Database"}, "values": {"neel_temperature_K": null, "mean_field_temperature_K": 45, "curie_weiss_temperature_K": -46, "model_keeps_the_order": false, "magnon_bandwidth_meV": null, "mean_spins_with_what_they_induce_μB": {"Co": 3.0}, "chief_couplings": [{"pair": "Co–Co", "distance_Å": 5.52, "neighbours": 2, "spins": "opposed", "J_meV": -5.9}, {"pair": "Co–Co", "distance_Å": 8.07, "neighbours": 2, "spins": "opposed", "J_meV": 0.0}, {"pair": "Co–Co", "distance_Å": 8.23, "neighbours": 2, "spins": "opposed", "J_meV": 0.0}, {"pair": "Co–Co", "distance_Å": 8.42, "neighbours": 2, "spins": "parallel", "J_meV": -0.03}, {"pair": "Co–Co", "distance_Å": 8.65, "neighbours": 2, "spins": "opposed", "J_meV": 0.0}, {"pair": "Co–Co", "distance_Å": 8.8, "neighbours": 4, "spins": "parallel", "J_meV": 0.0}]}, "ground_state": {"method": "r²SCAN+rVV10", "program": "dft", "energy_above_hull_meV_per_atom": 162, "magnetic_order": "antiferromagnetic"}, "notes_on_the_results": {"notes": ["They are fitted to E = −Σ J e·e over pairs of unit vectors, so a positive J favours parallel spins. There are 6 couplings, out to 8.8 Å, which take in those of longer bonds. The fit misses the energies by 0.00 meV per spin, where those energies span 12 meV per spin.", "All of one atom's couplings add up to: Co +11.7 meV. In such a sum each counts as positive where it favours this order. In the model, parallel spins lie 12 meV per spin above this order, with the structure held.", "Cooled in UppASD, the model ends in a spiral or canted state, 0.01 meV per spin below this order. That gain is 0.1% of the cooled state's energy. In that state the Co–Co pairs at 8.23 Å that are opposed in this order have a mean cosine of +0.39, and the Co–Co pairs at 8.80 Å that are parallel in this order have a mean cosine of −0.44.", "In a classical Monte Carlo (UppASD) the cooled state orders at 1.6 K, against 45 K in mean field. Since that state isn't the collinear order that was calculated, only the mean-field figure, which is nearly the same for both, is given as a value. Its couplings of over a twentieth of the strongest join the spins only into chains. The Monte Carlo's figure then rests on what little holds the order together, and on the shape of the sample that was simulated, so it isn't given as a value. Whether and where the real crystal orders would also depend on quantum fluctuations and on the anisotropy, which is left out.", "The remaining notes are on the crystal's structure and ground state.", "Its volume ends 6% smaller than in the measured structure from which it began. The calculation leaves out thermal and zero-point expansion."]}, "run_times": {"this_property": ["r²SCAN+rVV10 single point, 15 runs (spin-polarised): from 14 s (66 atoms, 18 k-points) to 89 s (132 atoms, 12 k-points) on 16 vCPUs (AMD EPYC), summing to 8.4 min.", "UppASD, classical Heisenberg Monte Carlo temperature scan with the model's ground state and spin waves (2 spins and 14 couplings per cell, supercells of some thousands of spins): 22 s on 16 vCPUs (Intel Xeon).", "Together these used 2.3 vCPU-hours."]}}